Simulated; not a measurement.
{"formula": "Sr3PtGa10O20", "space_group": "C2/m", "property": "spin–orbit splittings at the band edges", "method": {"name": "r²SCAN with spin–orbit coupling", "program": "dft", "known_error": "In our tests on 11 semiconductors with no atom heavier than tellurium, r²SCAN's split-off energies were typically 5% under the measured ones (in Carrier and Wei, arXiv:cond-mat/0403409), while its gaps are usually too narrow, and its spin splittings have had only one test against measurement (Sakano et al., arXiv:1205.3005)."}, "notes": ["The bands, and so the gap, were made self-consistent with spin–orbit coupling, with no atom moved.", "The crystal has an inversion, which with time reversal keeps every level twofold, so no band's spins are split.", "Coordinates of k are in the reciprocal axes of the conventional cell.", "The remaining notes are on the crystal's structure and ground state.", "In our tests on compounds of Rh, Ir, Pd, Pt or Au with oxygen or a halogen, the gap in r²SCAN was typically 30 to 50% narrower than HSE06's, which may itself be too wide."], "values": {"r²SCAN_gap_without_the_coupling_eV": 2.57, "r²SCAN_gap_with_the_coupling_eV": 2.5, "valence_top_at": "zone-boundary point k = (1, 0, −0.5)", "conduction_bottom_at": "Γ", "valence_spin_splitting_meV": 0, "valence_spin_splitting_coefficient_α_eV_Å": 0, "conduction_spin_splitting_meV": 0, "conduction_spin_splitting_coefficient_α_eV_Å": 0}, "structure": {"cell": {"a": 15.5, "b": 11.626, "c": 5.178, "beta": 108.96}, "sites": [["Sr", "2a", 0, 0, 0], ["Sr", "4i", 0.2746, 0, 0.2929], ["Pt", "2b", 0, 0.5, 0], ["Ga", "4h", 0, 0.3664, 0.5], ["Ga", "8j", 0.1386, 0.283, 0.1673], ["Ga", "8j", 0.1424, 0.136, 0.6543], ["O", "4i", 0.0946, 0, 0.4933], ["O", "4i", 0.4327, 0, 0.5993], ["O", "8j", 0.0756, 0.3813, 0.8865], ["O", "8j", 0.08, 0.2522, 0.4223], ["O", "8j", 0.1409, 0.1404, 0.009], ["O", "8j", 0.2406, 0.3627, 0.3498]], "relaxed_in": "r²SCAN", "starting_structure": "a guess, made by putting other elements into another crystal's structure, and relaxing or resizing it with learned potentials"}, "ground_state": {"method": "r²SCAN", "program": "dft", "energy_above_hull_meV_per_atom": 0, "magnetic_order": "none"}, "notes_on_the_results": {"notes": ["Without the coupling, neither edge is a threefold level that lies clear of the other bands, so no split-off energy is given."]}, "run_times": {"this_property": ["r²SCAN+SOC single point with band energies (34 atoms, 24 k-points, with a search for the band edges over many further k-points): 37 s on 16 vCPUs (AMD EPYC)."]}}